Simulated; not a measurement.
{"formula": "MnB2", "space_group": "P6/mmm", "property": "relaxed structure and ground state", "method": {"name": "vdW-DF3-opt2", "program": "VASP 6.6.1", "in_general": "The crystal is relaxed with density functional theory in VASP, a plane-wave PAW code, using vdW-DF3-opt2, a nonlocal van der Waals functional, with spin. DFT starts from a learned potential's guess (PET-MAD or PET-OMat) where that lies near the starting structure, and from the starting structure too where the guess goes far. A few collinear magnetic orders are tried wherever a moment survives, and the relaxation keeps the starting symmetry unless such an order lowers it. All this is at 0 K, for perfectly ordered crystals, without zero-point energy, spin–orbit coupling or a Hubbard U. VASP gives the energies, forces and stresses, and our own optimiser moves the atoms and the cell, with the stress corrected for the finite cutoff.", "caveats": ["This functional's exchange is a GGA's, which makes a magnetic insulator's gap far too narrow, or closes it. In our test rev-vdW-DF2 gave NiCl₂ 1.0 eV, where HSE06 gave 4.2."]}, "notes": ["This functional's exchange is a GGA's, which makes a magnetic insulator's gap far too narrow, or closes it. In our test rev-vdW-DF2 gave NiCl₂ 1.0 eV, where HSE06 gave 4.2."], "structure": {"cell": {"a": 2.987, "c": 2.935}, "sites": [["Mn", "1a", 0, 0, 0], ["B", "2d", "1/3", "2/3", 0.5]], "relaxed_in": "vdW-DF3-opt2", "starting_structure": "a measured one from the Crystallography Open Database", "before_relaxation": {"space_group": "P6/mmm", "cell": {"a": 3.007, "c": 3.037}, "sites": [["Mn", "1a", 0, 0, 0], ["B", "2d", "1/3", "2/3", 0.5]]}}, "values": {"volume_Å3_per_atom": 7.56, "density_g_per_cm3": 5.61, "formation_energy_eV_per_atom": -0.312, "band_gap_eV": 0.0, "magnetic_order": "antiferromagnetic", "net_spin_moment_μB_per_formula_unit": 0.0, "largest_atomic_spin_moment_μB": 2.16}, "measured": ["Measured at an unlisted temperature: a = 3.007 Å and c = 3.037 Å (Acta Chemica Scandinavica, 1960; COD 9015638). The relaxed volume is 4.6% smaller."], "notes_on_the_results": {"notes": ["Relaxed MnB₂: space group P6/mmm, 3 atoms in the primitive cell, 7.56 Å³ per atom, 5.61 g/cm³", "Neighbours: Mn has 12 B at 2.26 Å and 8 Mn (2 at 2.94 and 6 at 2.99 Å). B has 3 B at 1.72 Å and 6 Mn at 2.26 Å.", "Formation energy: −0.312 eV per atom, from antiferromagnetic fcc Mn (space group Fm-3m, not its usual form) and α-rhombohedral B (space group R-3m).", "Magnetism: antiferromagnetic, with no net moment. Spins are opposed in all of the Mn–Mn pairs at 2.94 Å and in none at 2.99 Å. The spins form alternating (001) layers, 2.9 Å apart. The moments within atomic spheres, whose radii are about 0.4 of each atom's shortest bond and so grow with it, are Mn ±2.16 μB.", "This is the lowest state found from 13 collinear starts. On the structure relaxed from parallel spins, rougher runs with fewer k-points give the states these energies in meV per Mn, by the share of Mn–Mn pairs that are opposed: this order (all at 2.92 Å, none at 2.97 Å and none at 5.15 Å), −55; half at 2.92 Å, none at 2.97 Å and none at 5.15 Å, −5.5; parallel (1.7 μB on Mn), 0; none at 2.92 Å, 1/3 at 2.97 Å and 2/3 at 5.15 Å (1.6 μB on Mn), +61. With each relaxed and with the full k-points, this state lies 60 meV per Mn below parallel spins. The list leaves out further states, from +149 up.", "Band gap (vdW-DF3-opt2): none, so it is a metal. Its electrons could fill whole bands, but these overlap the next by at least 0.76 eV. The density of states at the Fermi level, averaged over about 0.1 eV, is 0.19 per eV per atom."]}, "run_times": {"this_calculation": ["VASP, vdW-DF3-opt2 single point, 21 runs: from 13 s (3 atoms, 11×11×11 k-mesh, light settings) to 89 s (12 atoms, 396 k-points, spin-polarised, light settings) on 16 vCPUs, summing to 14 min.", "The learned potential PET-OMat, finite-difference Hessian to precondition DFT's relaxation, 5 runs: from 7 s (3 atoms) to 9 s (6 atoms) on 4 vCPUs, summing to 42 s.", "VASP, vdW-DF3-opt2 relaxation, 5 runs (spin-polarised): from 51 s (3 atoms, 10×10×10 k-mesh, 3 steps) to 2.4 min (6 atoms, 500 k-points, 4 steps) on 16 vCPUs, summing to 8.3 min.", "VASP, vdW-DF3-opt2 single point with band energies (6 atoms, 1,183 k-points, bands at 196 k-points, spin-polarised): 82 s on 16 vCPUs (AMD EPYC).", "Together these used 6.3 vCPU-hours."]}}